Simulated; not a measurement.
{"formula": "CdGeAs2", "space_group": "I-42d", "property": "the elastic constants, and the bulk, shear and Young's moduli", "method": {"name": "small strains, starting from the crystal as relaxed in PBEsol", "program": "our DFT code", "run_in": "PBEsol", "as_run": ["Our DFT code strained the relaxed crystal, in PBEsol."], "in_general": "The cell is strained slightly along each independent direction, its atoms are relaxed, and the elastic constants are read from the stresses, in the ground state's own method and magnetic order. The moduli are Hill's means for a dense polycrystal at 0 K. They say how a perfect crystal gives at first, and nothing of when it yields or breaks. Our DFT code, VASP or ABINIT gives the forces and stresses, and our own scripts fit the constants to them. Outside our DFT code they also relax the atoms, and they correct VASP's stress for its cutoff."}, "notes": ["Our DFT code strained the relaxed crystal, in PBEsol."], "values": {"bulk_modulus_in_GPa": 61, "shear_modulus_in_GPa": 29, "Young's_modulus_in_GPa": 75}, "structure": {"cell": {"a": 5.945, "c": 11.302}, "sites": [["Cd", "4a", 0, 0, 0], ["Ge", "4b", 0, 0, 0.5], ["As", "8d", 0.2753, 0.25, 0.125]], "relaxed_in": "PBEsol", "starting_structure": "a calculated one from the Materials Project"}, "notes_on_the_results": {"notes": ["Elastic constants in GPa (atoms relaxed under strains of about 1%, x along a and y in the plane of a and b): C₁₁ = 88.8, C₁₂ = 47.3, C₁₃ = 48.5, C₃₃ = 79.7, C₄₄ = 39.2, C₆₆ = 37.9.", "A polycrystal, by Hill's mean: bulk modulus 60.6 GPa, shear modulus 28.9 GPa, Young's modulus 74.9 GPa, Poisson's ratio 0.29."]}, "run_times": {"this_calculation": ["Our DFT code, PBEsol relaxation in a fixed cell for the elastic constants, 4 runs (8 atoms, 12×12×12 k-mesh, 4 steps): 43 to 91 s each on 16 vCPUs (AMD EPYC), summing to 4.5 min."]}}